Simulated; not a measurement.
{"formula": "Tl2GeI2Cl2", "space_group": "I4/mmm", "property": "electric field gradients and quadrupole couplings", "method": {"name": "r²SCAN+rVV10", "program": "dft", "known_error": "In our tests on 74 crystals, 83 quadrupole couplings of various elements lay typically 10% from the measured ones, and within 25% four times in five, though small ones can be far off."}, "notes": ["The gradients are for atoms at rest. Vzz is the tensor's principal value of largest size. A coupling is the size of eQVzz/h, for the isotope's tabulated quadrupole moment Q (Stone, IAEA, INDC(NDS)-0833, 2021).", "Spin–orbit coupling is left out, which can move the gradients at and beside Tl and I. In our tests it moved some heavy elements' by next to nothing, and Bi's in Bi₂Se₃ by over half.", "We haven't compared a gradient at Tl with measurement, so the known error doesn't cover it.", "The remaining notes are on the crystal's structure and ground state.", "Without spin–orbit coupling, the gap in r²SCAN+rVV10 of a halide of Tl or Pb is typically about 10% too narrow."], "structure": {"cell": {"a": 5.139, "c": 17.47}, "sites": [["Tl", "4e", 0, 0, 0.3678], ["Ge", "2a", 0, 0, 0], ["I", "4e", 0, 0, 0.1713], ["Cl", "4c", 0, 0.5, 0]], "relaxed_in": "r²SCAN+rVV10", "starting_structure": "a calculated one from the Open Quantum Materials Database"}, "values": {"sites": {"Tl": {"Vzz_1e21_V_per_m2": -2.24, "asymmetry": 0.0}, "Ge": {"Vzz_1e21_V_per_m2": -2.61, "asymmetry": 0.0, "isotope": "73Ge", "quadrupole_coupling_size_MHz": 12.4, "highest_NQR_line_MHz": 2.06}, "I": {"Vzz_1e21_V_per_m2": 21.1, "asymmetry": 0.0, "isotope": "127I", "quadrupole_coupling_size_MHz": 351, "highest_NQR_line_MHz": 105}, "Cl": {"Vzz_1e21_V_per_m2": 12.2, "asymmetry": 0.12, "Vzz_axis": "at right angles to c (towards a neighbouring Ge)", "isotope": "35Cl", "quadrupole_coupling_size_MHz": 24.0, "highest_NQR_line_MHz": 12.0}}}, "ground_state": {"method": "r²SCAN+rVV10", "program": "dft", "energy_above_hull_meV_per_atom": 17, "magnetic_order": "none"}, "notes_on_the_results": {"notes": ["Among the atoms of Cl, Vzz lies along 2 different directions.", "By Löwdin's projections, Cl's p orbital along the axis of Vzz holds 1.62 electrons, and the two across it 1.88 each on average. These counts move charge from anions to cations, so they compare only between sites with like neighbours, and to about 0.03 electron. In our tests such counts followed large changes of a gradient, but not always those of about 10%."]}, "run_times": {"this_property": ["r²SCAN+rVV10 single point with electric field gradients (7 atoms, 200 k-points): 12 s on 4 vCPUs (AMD EPYC).", "r²SCAN+rVV10 single point (7 atoms, 200 k-points): 12 s on 4 vCPUs (AMD EPYC).", "Together these used 96 vCPU-seconds."]}}